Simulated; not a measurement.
{"formula": "Cs3OF", "space_group": "P2_1/m", "property": "relaxed structure and formation energy", "method": {"name": "r²SCAN+rVV10", "program": "dft", "known_error": "On layered crystals in our tests, it missed measured formation enthalpies by 0.08 eV per atom and volumes by 1.9% on average. Its competing phases and elements may have used any of our builds. Put on one zero, their energies agreed within 0.13 meV per atom in nine of ten, but about one magnetic run in fifty ended in another state."}, "notes": ["The hull is built from a list of measured and predicted phases of these elements, in the same method. Most of those were relaxed by a learned potential and then loosely by DFT, which in a few left the potential's cell as it was.", "A label such as Cs1 counts that element's sites, in the structure's order.", "The formation energy is relative to bcc Cs, O₂ molecules and F₂ molecules.", "Our list of phases has no other structure of this formula, so none was compared.", "The gap in r²SCAN+rVV10 is typically 20 to 30% too narrow, by our tests."], "structure": {"cell": {"a": 7.508, "b": 4.283, "c": 9.25, "beta": 90.12}, "sites": [["Cs", "2e", 0.0896, 0.25, 0.3393], ["Cs", "2e", 0.4137, 0.25, 0.6762], ["Cs", "2e", 0.7773, 0.25, 0.0039], ["O", "2e", 0.0915, 0.25, 0.7739], ["F", "2e", 0.4229, 0.25, 0.1762]], "relaxed_in": "r²SCAN+rVV10", "before_relaxation": {"source": "a calculated one from the Alexandria database", "space_group": "P2_1/m", "cell": {"a": 7.65, "b": 4.367, "c": 10.337, "beta": 90.66}, "sites": [["Cs", "2e", 0.0824, 0.25, 0.313], ["Cs", "2e", 0.4008, 0.25, 0.6904], ["Cs", "2e", 0.7729, 0.25, 0.0033], ["O", "2e", 0.0885, 0.25, 0.7987], ["F", "2e", 0.4263, 0.25, 0.1824]]}}, "values": {"formation_energy_eV_per_atom": -1.846, "energy_above_hull_meV_per_atom": 38, "cohesive_energy_eV_per_atom": 3.06, "band_gap_eV": 1.82, "gap_is_direct": false, "least_direct_gap_eV": 1.95, "density_g_per_cm3": 4.84, "volume_Å3_per_atom": 29.74, "magnetic_order": "none", "dimensions_of_bonding": 2, "is_polar": false, "nearest_neighbours_Å": {"Cs–O": 2.58, "Cs–F": 2.82}, "neighbours": {"Cs1": "2 O at 2.74 Å and 1 F at 2.92 Å [CsO₂F, with angles of 103°]", "Cs2": "1 O at 2.58 Å and 2 F at 2.82 Å [CsOF₂, with angles of 99 and 104°]", "Cs3": "3 F at 3.10 Å and 3 O (2 at 3.13 and 1 at 3.18 Å) [CsF₃O₃ octahedron, angles 82 to 102°]", "O": "6 Cs (3 at 2.58 to 2.74 and 3 at 3.13 to 3.18 Å)", "F": "6 Cs (2 at 2.82, 1 at 2.92 and 3 at 3.10 Å)"}, "shortest_distances_of_other_pairs_Å": {"Cs–Cs": 3.88}, "lowest_mixture_of_other_formulas": [{"formula": "Cs2O", "space_group": "R-3m", "share_of_atoms": 0.6, "formation_energy_eV_per_atom": -1.195, "structure_is_from": "the Materials Project"}, {"formula": "CsF", "space_group": "Fm-3m", "share_of_atoms": 0.4, "formation_energy_eV_per_atom": -2.919, "structure_is_from": "the Materials Project"}], "energy_above_that_mixture_meV_per_atom": 38}, "notes_on_the_results": {"notes": ["DFT reaches this structure both by itself and after a learned potential has taken the relaxation's first steps. No distortion of lower symmetry was looked for, except any that an order of spins or orbitals brings, so the crystal may be unstable against one.", "The strongest bonds, judged by their lengths, form layers, and the shortest contact between those is Cs–Cs at 3.91 Å.", "No moments survive from a start with parallel spins.", "The band gap is indirect, from a point near k = (0.5, 0.43, 0) to Γ. The least direct gap lies at Γ. Here k is in the reciprocal axes of the conventional cell."]}, "run_times": {"relaxation_and_ground_state": ["The learned potential PET-MAD, first guess at the structure, which DFT may not use (10 atoms): 13 s on 4 vCPUs (Intel Xeon).", "r²SCAN+rVV10 single point, 3 runs (10 atoms): from 9 s (30 k-points, spin-polarised) to 18 s (120 k-points) on 4 vCPUs, summing to 42 s.", "r²SCAN+rVV10 relaxation (10 atoms, 36 k-points, 8 steps): 8 s on 16 vCPUs (AMD EPYC).", "r²SCAN+rVV10 relaxation, 2 runs (10 atoms, 24 k-points): 9 s (2 steps) and 10 s (8 steps) on 4 vCPUs (AMD EPYC).", "r²SCAN+rVV10 single point with band energies (10 atoms, 36 k-points, bands at 85 k-points): 6 s on 16 vCPUs (AMD EPYC).", "r²SCAN+rVV10 single point with band energies (10 atoms, 36 k-points, bands at 20 k-points): 14 s on 4 vCPUs (Intel Xeon).", "Together these used 9.6 vCPU-minutes."]}}